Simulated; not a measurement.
{"formula": "CoPtS4", "space_group": "C2/m", "property": "electric field gradients and quadrupole couplings", "method": {"name": "r²SCAN+rVV10", "program": "dft", "known_error": "In our tests on 74 crystals, 83 quadrupole couplings of various elements lay typically 10% from the measured ones, and within 25% four times in five, though small ones can be far off."}, "notes": ["The gradients are for atoms at rest. Vzz is the tensor's principal value of largest size. A coupling is the size of eQVzz/h, for the isotope's tabulated quadrupole moment Q (Stone, IAEA, INDC(NDS)-0833, 2021). A site's number counts its element's sites in the structure's order.", "Spin–orbit coupling is left out, which can move the gradients at and beside Pt. In our tests it moved some heavy elements' by next to nothing, and Bi's in Bi₂Se₃ by over half."], "caution": "Some of these results are doubtful; see the notes after them.", "structure": {"cell": {"a": 11.236, "b": 3.449, "c": 5.981, "beta": 122.08}, "sites": [["Co", "2a", 0, 0, 0], ["Pt", "2d", 0, 0.5, 0.5], ["S", "4i", 0.1255, 0, 0.4429], ["S", "4i", 0.3786, 0, 0.0315]], "relaxed_in": "r²SCAN+rVV10", "starting_structure": "a calculated one from the Alexandria database"}, "values": {"sites": {"Co": {"Vzz_1e21_V_per_m2": 2.89, "asymmetry": 0.36, "Vzz_axis": "at 48° to its shortest bond (to S)", "isotope": "59Co", "quadrupole_coupling_size_MHz": 29.4, "highest_NQR_line_MHz": 6.2}, "Pt": {"Vzz_1e21_V_per_m2": null}, "S1": {"Vzz_1e21_V_per_m2": -5.07, "asymmetry": 0.27, "isotope": "33S", "quadrupole_coupling_size_MHz": 8.5, "highest_NQR_line_MHz": 4.3}, "S2": {"Vzz_1e21_V_per_m2": 4.31, "asymmetry": 0.63, "isotope": "33S", "quadrupole_coupling_size_MHz": 7.23, "highest_NQR_line_MHz": 3.84}}}, "ground_state": {"method": "r²SCAN+rVV10", "program": "dft", "energy_above_hull_meV_per_atom": 73, "magnetic_order": "none"}, "notes_on_the_results": {"notes": ["In 10²¹ V/m², Vzz comes out as +8.17 (asymmetry 0.12) at Pt. That isn't given as a value, since it's what is left of large parts that cancel, on which our codes have disagreed.", "By Löwdin's projections, Co's d orbitals hold 7.74 electrons, and dxy + dx²−y² − (dxz + dyz)/2 − dz² is +0.03, with z along the axis of Vzz. These counts move charge from anions to cations, so they compare only between sites with like neighbours, and to about 0.03 electron. A positive imbalance makes Vzz more positive, but uneven p orbitals, which aren't counted, often outweigh it.", "At S1 and S2, a coarser mesh of k-points may change the gradient by up to a quarter, or by 0.04 × 10²¹ V/m² where it is small."]}, "run_times": {"this_property": ["r²SCAN+rVV10 single point with electric field gradients, 2 runs (6 atoms): 12 s (1,944 k-points) and 24 s (4,563 k-points) on 16 vCPUs (Intel Xeon).", "r²SCAN+rVV10 single point (6 atoms, 980 k-points): 9 s on 16 vCPUs (Intel Xeon).", "Together these used 12 vCPU-minutes."]}}